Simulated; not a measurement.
{"formula": "ZrSeS", "space_group": "P3m1", "property": "relaxed structure and ground state", "method": {"name": "r²SCAN0", "program": "dft", "in_general": "The crystal is relaxed with density functional theory in a plane-wave PAW code, using r²SCAN0, a hybrid of r²SCAN with a quarter of exact exchange, with spin. DFT starts from a learned potential's guess (PET-MAD or PET-OMat) where that lies near the starting structure, and from the starting structure too where the guess goes far. A few collinear magnetic orders are tried wherever a moment survives, and the relaxation keeps the starting symmetry unless such an order lowers it. All this is at 0 K, for perfectly ordered crystals, without zero-point energy, spin–orbit coupling, a Hubbard U or long-range dispersion forces. Here r²SCAN relaxes each crystal first and searches its magnetic orders. r²SCAN0 then relaxes it again on a coarser k-mesh, and its energy is corrected to the usual mesh by the change that r²SCAN shows between the two. In HSE06, where we tested it, that leaves an error of about 2 meV per atom in an insulator, and up to 20 in a metal. Where both functionals give a crystal no moments and a gap of over 0.15 eV, and r²SCAN shows that the coarser mesh displaces its structure, that is corrected in the same way.", "caveats": ["r²SCAN0 is meant for wide gaps. In our tests, those that it put under 5 eV were 0.8 eV too wide on average.", "Real crystals have S and Se mixed at random. This is an ordered model, with S on one side of each layer and Se on the other."]}, "values": {"volume_Å3_per_atom": 25.46, "density_g_per_cm3": 4.4, "formation_energy_eV_per_atom": -1.798, "band_gap_eV": 2.3, "least_direct_gap_eV": 2.96, "magnetic_order": "none"}, "structure": {"cell": {"a": 3.741, "c": 6.301}, "sites": [["Zr", "1a", 0, 0, 0], ["Se", "1b", "1/3", "2/3", 0.2542], ["S", "1c", "2/3", "1/3", 0.7816]], "relaxed_in": "r²SCAN0", "starting_structure": "a calculated one from the Materials Project", "before_relaxation": {"space_group": "P3m1", "cell": {"a": 3.75, "c": 6.235}, "sites": [["Zr", "1a", 0, 0, 0], ["Se", "1b", "1/3", "2/3", 0.2591], ["S", "1c", "2/3", "1/3", 0.7784]]}}, "notes_on_the_results": {"notes": ["Relaxed ZrSeS: space group P3m1, 3 atoms in the primitive cell, 25.46 Å³ per atom, 4.40 g/cm³", "Neighbours: Zr has 3 S at 2.56 Å and 3 Se at 2.69 Å [ZrS₃Se₃ octahedron]. Se has 3 Zr at 2.69 Å. S has 3 Zr at 2.56 Å. The shortest Zr–Zr distance is 3.74 Å.", "The strongest bonds, judged by their lengths, form layers, and the shortest contact between those is Se–S at 3.96 Å.", "Formation energy: −1.798 eV per atom, from ω-Zr (space group P6/mmm; r²SCAN0 puts this form 18 meV per atom lower than hcp Zr), trigonal Se (space group P3_121) and orthorhombic S₈ (space group Fddd).", "Magnetism: no moments.", "r²SCAN had relaxed the crystal to 25.45 Å³ per atom.", "Band gap (r²SCAN0): 2.30 eV, indirect, from Γ to L. The least direct gap is 2.96 eV, at Γ. On this structure r²SCAN's gap is 1.02 eV, and its least direct gap is 1.59 eV. r²SCAN0 is meant for wide gaps. In our tests, those that it put under 5 eV were 0.8 eV too wide on average."]}, "run_times": {"this_calculation": ["r²SCAN single point, 5 runs (3 atoms): from 2 s (75 k-points) to 8 s (576 k-points) on 4 vCPUs (AMD EPYC), summing to 24 s.", "r²SCAN relaxation, 4 runs (3 atoms): from 4 s (75 k-points, 5 steps) to 10 s (576 k-points, 8 steps) on 4 vCPUs (AMD EPYC), summing to 31 s.", "r²SCAN0 relaxation (3 atoms, 75 k-points, 8 steps): 15 s on 16 vCPUs (AMD EPYC).", "r²SCAN0 single point (3 atoms, 75 k-points): 8 s on 16 vCPUs (Intel Xeon).", "r²SCAN single point with band energies, 2 runs (3 atoms, 144 k-points): 4 s (bands at 26 k-points) and 6 s (bands at 125 k-points) on 4 vCPUs (AMD EPYC).", "r²SCAN0 single point with band energies (3 atoms, 243 k-points, bands at 2 k-points): 18 s on 16 vCPUs (AMD EPYC).", "Together these used 15 vCPU-minutes."]}}